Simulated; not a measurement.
{"formula": "TiS3", "space_group": "P2_1/m", "property": "the electronic and static permittivities, Born charges and optical vibrations at Γ", "method": {"name": "the dielectric response, starting from the crystal as relaxed in r²SCAN0", "program": "our DFT code", "run_in": "r²SCAN0", "as_run": ["Our DFT code calculated the response to a field and the vibrations at Γ by perturbation theory in r²SCAN0, for the relaxed crystal. The force constants come from a coarser k-mesh than usual, and are corrected by the change that r²SCAN shows between the two."], "by_quantity": ["birefringence: r²SCAN0, of the electrons alone, at long wavelengths; in size", "refractive index: r²SCAN0, of the electrons alone, at long wavelengths"], "in_general": "Perturbation theory gives the electronic permittivity and, except in most magnets, the Born charges. Where it can't take the ground state's functional, another stands in. Harmonic vibrations give the ions' part. Against measurements, r²SCAN's electronic permittivity was typically 5% off (HSE06's 2%), at worst 31% high or 66% low, and the top frequency 3%. Across 120 crystals, r²SCAN's static permittivity was typically 4% off below 20, and 21% above. Our DFT code gives the electrons' response and force constants. A repeat uses VASP. Our own scripts take slopes where runs give only forces or Berry phases, impose symmetry and sum rules, find the modes, and apply Gonze and Lee's formulas."}, "notes": ["Our DFT code calculated the response to a field and the vibrations at Γ by perturbation theory in r²SCAN0, for the relaxed crystal. The force constants come from a coarser k-mesh than usual, and are corrected by the change that r²SCAN shows between the two."], "structure": {"cell": {"a": 5.018, "b": 3.397, "c": 9.031, "beta": 97.6}, "sites": [["Ti", "2e", 0.2152, 0.25, 0.3522], ["S", "2e", 0.0257, 0.25, 0.8134], ["S", "2e", 0.6241, 0.25, 0.8141], ["S", "2e", 0.7385, 0.25, 0.4521]], "relaxed_in": "r²SCAN0", "starting_structure": "a measured one from the Crystallography Open Database"}, "values": {"electronic_permittivity": 7.67, "static_permittivity": 11.2, "refractive_index": 2.769, "birefringence": 0.882, "lowest_optical_vibration_at_Γ_in_cm⁻¹": 85, "highest_vibration_at_Γ_without_the_longitudinal_shift_in_cm⁻¹": 608, "highest_vibration_at_Γ_with_the_longitudinal_shift_in_cm⁻¹": 609}, "notes_on_the_results": {"notes": ["Electronic permittivity ε∞, with the ions held: 9.86 along b, and from 5.10 to 8.03 in the plane of a and c, with a mean of 7.67. Well below the gap and above the vibrations, the mean gives a refractive index of 2.769, and the birefringence is 0.882. Light that passes straight through the layers has indices of 2.834 and 3.141, which differ by 0.307.", "Born charges in e, as means over directions: Ti +3.25 (principal values +1.53, +2.56 and +5.66), S1 −0.75 (principal values −1.63, −0.78 and +0.17), S2 −0.71 (principal values −1.65, −0.72 and +0.24), S3 −1.79 (principal values −2.38, −2.13 and −0.86).", "Static permittivity, with the ions free and the cell held: 17.5 along b, and from 5.42 to 10.8 in the plane of a and c, with a mean of 11.2. For a field straight across the layers it is 5.42. Of the 3.56 that the ions add to the mean, 2.46 comes from the vibration at 295 cm⁻¹ (kinetic energy 63% Ti and 37% S), 0.55 from that at 203 cm⁻¹ (96% S) and 0.34 from that at 334 cm⁻¹ (56% Ti and 44% S). The polar vibrations' mean frequency, weighted by what each adds and taken over inverse squares, is 275 cm⁻¹. That leaves out those under 203 cm⁻¹, which together add only 0.03.", "Optical vibrations at Γ, without the longitudinal shift, run from 85 to 608 cm⁻¹, and number 21. The lowest one's kinetic energy is 79% S and 21% Ti, and the highest one's 98% S. With the field that a long polar wave brings, the highest frequency in any direction is 609 cm⁻¹."]}, "run_times": {"this_calculation": ["Our DFT code, r²SCAN0 DFPT Γ-point phonons with their ground state (8 atoms, 40 k-points): 9.3 min on 16 vCPUs (AMD EPYC).", "Our DFT code, r²SCAN DFPT Γ-point phonons with their ground state, 2 runs (8 atoms): 19 s (252 k-points) and 26 s (40 k-points) on 16 vCPUs.", "Our DFT code, r²SCAN0 single point (8 atoms, 60 k-points): 19 s on 16 vCPUs (AMD EPYC).", "Our DFT code, r²SCAN0 DFPT permittivity and Born charges with their ground state (8 atoms, 60 k-points): 6.9 min on 16 vCPUs (AMD EPYC).", "Our DFT code, r²SCAN0 DFPT permittivity and Born charges with their ground state (8 atoms, 216 k-points): 13 min on 32 vCPUs (AMD EPYC).", "Together these used 11 vCPU-hours."]}}